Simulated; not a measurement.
{"formula": "Nb5AlSn2", "space_group": "I4/mcm", "property": "Bader charges", "method": {"name": "r²SCAN, with Bader's analysis of the density", "program": "our DFT code", "known_error": "In our tests on over 100 crystals, our DFT code's and VASP's mean charges of an element differed by 0.01 e in the median, and by about 0.3 e at most, in perchlorates, where our DFT code's match a calculation with all the electrons."}, "notes": ["A Bader charge is not an oxidation state: in a salt it's usually smaller, and in an alloy it also counts how the atoms share the space.", "Our own script averages the atoms' charges, and gives any maximum of the density on a bond between two like atoms of a non-metal or metalloid to those atoms.", "Electrons between the atoms, as in an electride, count as an atom's unless the density has a maximum there.", "The values leave out spin–orbit coupling."], "values": {"mean_charges_e": {"Nb": 0.46, "Al": -0.31, "Sn": -1.0}, "mean_basin_volumes_Å3": {"Nb": 17.5, "Al": 14.8, "Sn": 22.7}}, "structure": {"cell": {"a": 10.691, "c": 5.169}, "sites": [["Nb", "4b", 0, 0.5, 0.25], ["Nb", "16k", 0.0715, 0.2175, 0], ["Al", "4a", 0, 0, 0.25], ["Sn", "8h", 0.1683, 0.6683, 0]], "relaxed_in": "r²SCAN", "starting_structure": "a calculated one from the Materials Cloud three-dimensional crystals database, as copied in the data set Massive Atomic Diversity"}, "ground_state": {"method": "r²SCAN", "program": "our DFT code", "energy_above_hull_meV_per_atom": 0, "magnetic_order": "none"}, "run_times": {"this_property": ["Our DFT code, r²SCAN single point with Bader charges (16 atoms, 320 k-points): 41 s on 4 vCPUs (AMD EPYC)."]}}